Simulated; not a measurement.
{"step": "CH3NH2* → CH3* + NH2*", "face": "Ru(10-15)", "about": "Part of a network of reactions for the thermal atomic layer deposition of Ru on itself. The slab was cut from the crystal at rev-vdW-DF2's lattice (a = 2.711, c = 4.276 Å), and is 7.2 Å thick, with its lowest 50% of atoms held. It has narrow (0001) terraces, between steps of both close-packed sorts. In rev-vdW-DF2's tests of this slab with Cl, CO and an adatom, a finer k-mesh than the energies' moved an energy of adsorption by up to 0.01 eV (0.6%), a wider cell (where the site was the same) by 0.01 eV (0.6%), and more held layers by 0.13 eV (7.0%), where the percentages are of those energies' mean size.", "method": "Plane-wave PAW DFT in our DFT code. rev-vdW-DF2 made the structures and vibrations, from starts that learned potentials proposed, and r²SCAN+rVV10, optB88-vdW and RPBE are single points on those structures. optB88-vdW is close kin to rev-vdW-DF2, so their agreement shows little, and RPBE has no dispersion, so it binds large fragments too weakly. A star marks what is adsorbed. Each fragment is alone in its cell on a clean face, where a film that grows is crowded and rough. Energies are electronic, with no zero-point energy unless they say so. The slab is Ru80, with its lowest 40 atoms held, in a cell of 1.35 nm² by 25 Å, with a dipole correction. Its k-mesh is 2×2 shifted for structures and 3×3 for energies, which are extrapolated from a Gaussian smearing of 0.2 eV. Each energy had a search for lower electronic states. rev-vdW-DF2's also tested for a magnet, and the other methods have spin only where it found one. Wavenumbers are with the slab held still, so by the reduced mass the stretch of a bond to one of its atoms is too low, by up to about half where that atom is much the lighter. Reactants and products are each at their lowest found, and apart, from runs that aren't among those timed here. Free molecules and solids were relaxed in rev-vdW-DF2 too, in cells and meshes of their own, and each method has one cutoff for them and the slab. Atoms count as bonded within 1.22 times the sum of their covalent radii plus 0.1 Å, and hollows of different stacking aren't told apart.", "search": "The learned potential PET-MAD began 18 scans and 40 guesses with the bonds half made, and refined the lowest, which it also tried at 24 other places. Another learned potential climbed from 32 copies of the lowest tops. DFT tried 1 of the lowest paths, and a lower one may exist. Moves between sites and conformers are taken to be faster than the step. One calculator jumped between all these structures, which is the likely cause of any warning on its trajectory's energy.", "known_errors": ["Against 15 barriers of small molecules on Ru, Rh, Ir and NiAl, derived from measurements (three are those of functionals that match molecular beams, one of them RPBE), the mean absolute error was 0.41 eV (46% of the mean size) in rev-vdW-DF2, 0.50 (55%) in r²SCAN+rVV10, 0.35 (39%) in optB88-vdW and 0.16 (18%) in RPBE. On average rev-vdW-DF2 put the 7 from the gas 0.56 eV (77%) too low, the 5 splittings on the surface 0.29 eV (31%) too low and the 3 recombinations 0.28 eV (22%) too high. In rev-vdW-DF2, 29 differences between them of over 0.2 eV (0.87 on average) were 58% off, and 86% had the right sign. So rev-vdW-DF2 missed our pass mark (0.2 eV and 25%, with differences under 50% off and 85% right in sign). RPBE met it. Trends between faces are barely tested. No measured case had a halogen, a precursor or a large ligand, or was on Mo or a silicide.", "A random 162 steps were searched again on PET-MAD alone, about three times as hard and from another seed. In rev-vdW-DF2 its top was over 0.1 eV lower (about 14% of a typical barrier) in 24, and that much higher in 11. Only 10 of the lower ones were converged saddles that lead to the products, and those were at most 0.5 eV lower.", "As a test of the program alone, VASP made r²SCAN+rVV10 single points on the same structures for 1099 steps of smaller fragments without spin. Its barriers differed from our DFT code's by a mean 0.004 eV (0.6% of their mean size), and by at most 0.03."], "outcome": "The top is a saddle that was converged on DFT's forces, with a negative curvature along its mode. DFT relaxations from its two sides gave the structures before and after it. Those could stop at 0.05 eV/Å, so either may be a shelf and no true minimum.", "top_above_the_reactants_eV": {"r²SCAN+rVV10": 1.77, "optB88-vdW": 1.71, "RPBE": 1.86}, "top_above_the_free_molecule_eV": {"r²SCAN+rVV10": 0.05, "optB88-vdW": 0.15, "RPBE": 0.99, "signs": "agree"}, "reaction_energy_eV": {"rev-vdW-DF2": -0.94, "r²SCAN+rVV10": -1.05, "optB88-vdW": -0.9, "RPBE": -0.87, "range": "0.18 eV, 19% of their mean size (0.15 eV without RPBE)", "signs": "agree"}, "rates": {"about": "By transition-state theory, at kT/h over the highest in free energy of the top and the two sides, with no tunnelling, diffusion or count of equivalent paths. Where two fragments meet, a constant is per site, and is to be multiplied by both coverages. The adsorbate's atoms vibrate harmonically on a rigid slab, with imaginary modes and those under 50 cm⁻¹ raised to that, which understates the entropy of what is loosely bound.", "°C": [200, 300, 400], "forward": {"rev-vdW-DF2_zero_point_change_to_the_top_eV": -0.14, "rev-vdW-DF2_prefactor_over_the_top_at_300_°C_per_s": "4.4e+12", "log10_rate_constant_per_s": {"rev-vdW-DF2": [-3.8, -0.8, 1.2], "r²SCAN+rVV10": [-4.8, -1.6, 0.6], "optB88-vdW": [-4.1, -1.1, 1.0], "RPBE": [-5.7, -2.4, -0.1], "range": [1.9, 1.6, 1.3], "range_without_RPBE": [1.0, 0.8, 0.6]}}, "backward": {"rev-vdW-DF2_zero_point_change_to_the_top_eV": 0.03, "rev-vdW-DF2_prefactor_over_the_top_at_300_°C_per_s": "1.3e+13", "log10_rate_constant_per_s": {"rev-vdW-DF2": [-15.1, -10.1, -6.7], "r²SCAN+rVV10": [-17.2, -11.9, -8.2], "optB88-vdW": [-14.9, -10.0, -6.6], "RPBE": [-16.2, -11.1, -7.5], "range": [2.3, 1.9, 1.6], "range_without_RPBE": [2.3, 1.9, 1.6]}}, "from_the_gas": {"about": "Of an ideal gas that is trapped at every collision, and then either leaves or takes this step, on 15 sites a nm².", "collisions_per_site_and_s_at_10_Pa": [14000.0, 13000.0, 12000.0], "log10_chance_per_collision": {"rev-vdW-DF2": [-4.4, -4.1, -3.9], "r²SCAN+rVV10": [-3.5, -3.4, -3.3], "optB88-vdW": [-4.6, -4.3, -4.0], "RPBE": [-13.6, -11.7, -10.3], "range": [10.1, 8.3, 7.0], "range_without_RPBE": [1.1, 0.9, 0.7]}}}, "in_rev-vdW-DF2": {"apart": {"CH3NH2*": "N to 1 Ru", "CH3*": "C to 2 Ru; H to 1 Ru", "NH2*": "N to 2 Ru"}, "along_the_path": {"before": {"eV_against_the_top_on_the_structures_mesh": -1.64, "parting_C1–N5_Å": 1.48, "bonded": "N to 1 Ru"}, "top": {"eV_against_the_top_on_the_structures_mesh": 0.0, "parting_C1–N5_Å": 1.98, "bonded": "C to 1 Ru; N to 2 Ru"}, "after": {"eV_against_the_top_on_the_structures_mesh": -1.7, "parting_C1–N5_Å": 2.96, "bonded": "C to 1 Ru; N to 2 Ru"}}, "at_the_top": {"bonds_to_the_slab_Å": {"C1–Ru(s)": [2.42], "N5–Ru(s)": [2.02, 2.49]}, "own_bonds_Å": {"C1–H2": 1.09, "C1–H3": 1.1, "C1–H4": 1.09, "N5–H6": 1.03, "N5–H7": 1.03}, "bader_charge_e": -0.09, "bader_charges_e": {"C1": -0.08, "H2": 0.04, "H3": 0.06, "H4": 0.04, "N5": -0.93, "H6": 0.39, "H7": 0.39}, "work_function_eV": {"clean": 4.87, "with_it": 4.38}, "d_band_centre_of_the_bonded_atoms_when_clean_eV": -1.42, "largest_move_of_a_slab_atom_Å": 0.05, "wavenumbers_cm-1": "686i 72 93 140 149 246 473 612 659 764 809 826 1099 1358 1378 1459 2907 3057 3130 3298 3415", "structure_Å": "C1 0.00 0.00 2.31; H2 -0.39 0.89 2.80; H3 1.08 0.10 2.08; H4 -0.21 -0.94 2.82; N5 -1.44 -0.16 0.96; H6 -2.04 0.63 1.25; H7 -1.86 -1.05 1.25; Ru(s) 0.27 0.03 -0.10; Ru(s) -1.99 -0.22 -1.47"}}, "notes": ["No barrier was sought between the gas and its adsorbed state."], "run_times": ["a search for a fragment's poses with the learned potential PET-MAD (87 atoms): 278 s on 16 vCPUs (Intel Xeon).", "a search for a step's saddles with the learned potential PET-MAD (87 atoms): 2,391 s on 16 vCPUs (AMD EPYC).", "rev-vdW-DF2 search for a saddle and its ends in our DFT code, with the learned potential PET-MAD choosing the steps, 2 runs (87 atoms): 624 to 1,150 s each on 16 vCPUs (AMD EPYC, Intel Xeon).", "rev-vdW-DF2 relaxation of a slab in our DFT code (80 atoms): 45 s on 16 vCPUs (AMD EPYC).", "rev-vdW-DF2 single point on a slab in our DFT code, with a search for lower electronic states, 3 runs (80 to 87 atoms): 31 to 929 s each on 16 vCPUs (AMD EPYC, Intel Xeon).", "r²SCAN+rVV10 single point on a slab in our DFT code, with a search for lower electronic states, 2 runs (80 to 87 atoms): 170 to 273 s each on 16 vCPUs (AMD EPYC).", "optB88-vdW single point on a slab in our DFT code, with a search for lower electronic states, 2 runs (80 to 87 atoms): 45 to 150 s each on 16 vCPUs (AMD EPYC, Intel Xeon).", "RPBE single point on a slab in our DFT code, with a search for lower electronic states, 2 runs (80 to 87 atoms): 39 to 117 s each on 16 vCPUs (AMD EPYC, Intel Xeon).", "searches for saddles and their ends with a learned potential, and not DFT (87 atoms): 24 s on one shared H100.", "rev-vdW-DF2 force constants of an adsorbate by finite differences in our DFT code, 2 runs (87 atoms): 567 to 571 s each on 16 vCPUs (AMD EPYC)."]}